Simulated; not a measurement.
{"formula": "CuPdP2O7", "space_group": "C2/c", "property": "band gap and magnetic moments under pressure", "method": {"name": "r²SCAN, from cells of slightly less and more volume with the shape and atoms relaxed, at 0 K", "program": "dft", "known_error": "In our tests of r²SCAN on nine mostly stiff crystals without moments, the gap's dE/d ln V was on average 1.0 eV from the measured one and its dE/dP 7 meV per GPa, though a soft crystal's error per GPa can be many times that, and those tests say nothing of a magnet's slopes."}, "notes": ["The remaining notes are on the crystal's structure and ground state.", "r²SCAN can choose the wrong magnetic order, or give one to a crystal that really has none."], "caution": "The crystal's structure or ground state is in some doubt; see the notes after the results.", "values": {"gap_slope_with_pressure_meV_per_GPa": 31.1, "gap_slope_with_log_volume_eV": -1.82, "least_direct_gap_slope_with_log_volume_eV": -2.24, "log_moment_slope_with_log_volume": 0.04, "hydrostatic_bulk_modulus_GPa": 58.4}, "structure": {"cell": {"a": 12.946, "b": 5.159, "c": 8.129, "beta": 99.37}, "sites": [["Cu", "4c", 0.25, 0.25, 0], ["Pd", "4a", 0, 0, 0], ["P", "8f", 0.1116, 0.3724, 0.2659], ["O", "4e", 0, 0.5142, 0.25], ["O", "8f", 0.1128, 0.265, 0.0869], ["O", "8f", 0.1155, 0.161, 0.3966], ["O", "8f", 0.1943, 0.4232, 0.8005]], "relaxed_in": "r²SCAN", "starting_structure": "a guess, made by putting other elements into another crystal's structure, and relaxing or resizing it with learned potentials"}, "ground_state": {"method": "r²SCAN", "program": "dft", "energy_above_hull_meV_per_atom": 0, "band_gap_eV": 1.02, "magnetic_order": "ferromagnetic", "kind_of_order_is_decided_in_this_method": false}, "notes_on_the_results": {"notes": ["With 2% less and more volume (steps of 0.02 in ln V), and the shape and atoms relaxed, in the same magnetic order, the pressure changes by +1.21 and −1.13 GPa, which is a bulk modulus of 58.4 GPa. Each 1% of volume changes a by 0.10%, b by 0.70% and c by 0.26%, and the angles too.", "The r²SCAN gap changes by +34 meV when squeezed and by −39 meV when stretched, so dE/d ln V is −1.82 eV and dE/dP is 31.1 meV per GPa.", "The least direct gap changes by +42 meV when squeezed and by −48 meV when stretched, so its dE/d ln V is −2.24 eV and its dE/dP is 38.3 meV per GPa.", "The integral of the spin density's size, which is 0.10 μB per atom, changes by −0.06% when squeezed and by +0.08% when stretched, so d ln m/d ln V is 0.04. The net moment doesn't change.", "The remaining notes are on the crystal's structure and ground state.", "The magnetic order is undecided, since the lowest states are too close to rank with confidence.", "The gap depends on the order: in r²SCAN and on the same k-points, another state, with opposed spins and no net moment, has a gap that is 0.17 eV wider.", "Without a U, the gap in r²SCAN of a compound with moments on an open d shell can be several times too narrow."]}, "run_times": {"this_property": ["r²SCAN relaxation in a fixed cell, 7 runs (22 atoms, 162 k-points, spin-polarised): from 32 s (4 steps) to 88 s (6 steps) on 16 vCPUs (AMD EPYC), summing to 7.3 min.", "r²SCAN single point with band energies, 3 runs (22 atoms, 162 k-points, bands at 55 k-points, spin-polarised): 25 to 28 s each on 16 vCPUs (AMD EPYC), summing to 80 s.", "Together these used 2.3 vCPU-hours."]}}